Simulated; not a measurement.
{"formula": "C7H12Ag3N3O6S", "space_group": "P-1", "property": "band gap under pressure", "method": {"name": "r²SCAN+rVV10, from cells of slightly less and more volume with the shape and atoms relaxed, at 0 K", "program": "dft", "known_error": "In our tests of r²SCAN on nine mostly stiff crystals without moments, the gap's dE/d ln V was on average 1.0 eV from the measured one and its dE/dP 7 meV per GPa, though a soft crystal's error per GPa can be many times that."}, "notes": ["The remaining notes are on the crystal's structure and ground state.", "r²SCAN+rVV10 puts Cu's and Ag's filled d levels too high, so such a compound's gap is typically 0.6 to 1.1 eV too narrow, and can close."], "caution": "The crystal's structure or ground state is in some doubt; see the notes after the results.", "structure": {"cell": {"a": 5.904, "b": 8.199, "c": 13.421, "alpha": 92.1, "beta": 78.48, "gamma": 80.66}, "sites": [["Ag", "1a", 0, 0, 0], ["Ag", "1f", 0.5, 0, 0.5], ["Ag", "2i", 0.0431, 0.3261, 0.9668], ["Ag", "2i", 0.1277, 0.9034, 0.4002], ["C", "2i", 0.1367, 0.8647, 0.7123], ["C", "2i", 0.2156, 0.7165, 0.7566], ["C", "2i", 0.2229, 0.0075, 0.7404], ["C", "2i", 0.3631, 0.1547, 0.0908], ["C", "2i", 0.3692, 0.7134, 0.8225], ["C", "2i", 0.3804, 0.0022, 0.8041], ["C", "2i", 0.4572, 0.8544, 0.8463], ["O", "2i", 0.0007, 0.8653, 0.6469], ["O", "2i", 0.1159, 0.4527, 0.2646], ["O", "2i", 0.2482, 0.4964, 0.6095], ["O", "2i", 0.2448, 0.4023, 0.7791], ["O", "2i", 0.2587, 0.0322, 0.0883], ["O", "2i", 0.3241, 0.2857, 0.0441], ["N", "2i", 0.2522, 0.6682, 0.1024], ["N", "2i", 0.2498, 0.6552, 0.4212], ["N", "2i", 0.3654, 0.2322, 0.448], ["H", "2i", 0.1637, 0.1247, 0.7103], ["H", "2i", 0.1883, 0.5795, 0.3743], ["H", "2i", 0.2397, 0.7811, 0.1392], ["H", "2i", 0.2505, 0.2234, 0.4009], ["H", "2i", 0.2465, 0.5796, 0.1538], ["H", "2i", 0.2836, 0.3156, 0.5079], ["H", "2i", 0.2002, 0.6259, 0.4948], ["H", "2i", 0.4087, 0.649, 0.0514], ["H", "2i", 0.4274, 0.5974, 0.8528], ["H", "2i", 0.4995, 0.2827, 0.4083], ["H", "2i", 0.4285, 0.6242, 0.4026], ["H", "2i", 0.4453, 0.114, 0.8212], ["S", "2i", 0.1398, 0.5275, 0.7195]], "relaxed_in": "r²SCAN+rVV10", "starting_structure": "a measured one from the Crystallography Open Database"}, "values": {"gap_slope_with_pressure_meV_per_GPa": -71.6, "gap_slope_with_log_volume_eV": 2.05, "least_direct_gap_slope_with_log_volume_eV": 1.77, "hydrostatic_bulk_modulus_GPa": 28.6}, "ground_state": {"method": "r²SCAN+rVV10", "program": "dft", "energy_above_hull_meV_per_atom": 186, "band_gap_eV": 2.9, "magnetic_order": "none"}, "notes_on_the_results": {"notes": ["With 2% less and more volume (steps of 0.02 in ln V), and the shape and atoms relaxed, the pressure changes by +0.61 and −0.54 GPa, which is a bulk modulus of 28.6 GPa. Each 1% of volume changes a by 0.49%, b by 0.23% and c by 0.09%, and the angles too.", "The r²SCAN+rVV10 gap changes by −40 meV when squeezed and by +42 meV when stretched, so dE/d ln V is 2.05 eV and dE/dP is −71.6 meV per GPa.", "The least direct gap changes by −36 meV when squeezed and by +35 meV when stretched, so its dE/d ln V is 1.77 eV and its dE/dP is −62.0 meV per GPa.", "The remaining notes are on the crystal's structure and ground state.", "The crystal's relaxation moved far from the starting structure."]}, "run_times": {"this_property": ["r²SCAN+rVV10 relaxation in a fixed cell, 11 runs (64 atoms, 80 k-points): from 31 s (1 step) to 5.0 min (5 steps) on 16 vCPUs, summing to 34 min.", "r²SCAN+rVV10 single point with band energies, 3 runs (64 atoms, 16 k-points, bands at 48 k-points): 36 to 46 s each on 16 vCPUs (Intel Xeon), summing to 2.0 min.", "Together these used 9.6 vCPU-hours."]}}